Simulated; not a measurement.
{"formula": "SiC", "space_group": "P6_3mc", "property": "point defect", "of": {"defect": "Co on Si's site", "site": ["Si", "2b", "1/3", "2/3", 0.2501]}, "method": {"name": "r²SCAN supercell at one k-point, searched from several starting structures in PBEsol, corrected for its size, and set against HSE06's band edges, with the energies of the states that are stable or nearly so from a larger supercell of 184 atoms", "program": "VASP 6.6.1, with our DFT code for the band edges and the permittivity, and pydefect 0.10.1 for the correction", "known_error": "Twenty-nine levels of Ti to Cu, nearly all in tetrahedral semiconductors, were 0.2 eV from measured ones on average, but both in gaps of over 3.5 eV were 0.8 too high; formation energies were 0.5 eV off for Schottky and Frenkel pairs, nearly all in halides, and a like calculation of neutral oxygen vacancies was 0.8 eV off; those tests had no larger supercell."}, "notes": ["Where Co has a partly filled d or f shell, its levels are less sure, since r²SCAN misplaces such a shell.", "Only the nearest neighbours are listed, so longer bonds may be left out. An element's sites are numbered in the order in which the structure lists them. HSE06 often makes so wide a gap too narrow, by a few tenths of an eV or, in the widest, by over 2 eV, so levels may lie further from one edge or both than is given, and one just inside the true gap may be missed. The edges' error also passes into the formation energies of charged states, and of those with a shallow or localised carrier.", "The remaining notes are on the crystal's structure and ground state.", "A crystal with this formula and space group has been made, but this one began from another, predicted structure, and needn't have the same arrangement of atoms.", "The gap in r²SCAN is typically 20 to 30% too narrow, by our tests."], "caution": "Some of these results are doubtful; see the notes after them.", "structure": {"cell": {"a": 3.078, "c": 10.076}, "sites": [["Si", "2a", 0, 0, 0], ["Si", "2b", "1/3", "2/3", 0.2501], ["C", "2a", 0, 0, 0.1874], ["C", "2b", "1/3", "2/3", 0.4381]], "relaxed_in": "r²SCAN", "starting_structure": "a calculated one from the Alexandria database"}, "values": {"host_band_gap_eV": 3.14, "stable_charges": [1, 0, -1, -2], "transition_levels": [{"charges": "+1/0", "above_valence_band_eV": 1.32, "below_conduction_band_eV": 1.82}, {"charges": "0/-1", "above_valence_band_eV": 1.73, "below_conduction_band_eV": 1.42}, {"charges": "-1/-2", "above_valence_band_eV": 2.22, "below_conduction_band_eV": 0.92}], "formation_energy_with_fermi_level_at_valence_band_top_eV": {"+1": 2.52, "0": 3.84, "-1": 5.57, "-2": 7.79}, "formation_energy_with_fermi_level_in_mid_gap_eV": 3.84, "growth_for_these_energies": {"favours_the_defect": "most", "chemical_potentials_from_elements_at_0_K_eV": {"Co": -0.36, "Si": -0.6}, "in_equilibrium_with": ["elemental C", "solid CoSi from the Materials Project"]}, "unpaired_electrons": {"+1": 0, "0": 1, "-1": 2, "-2": 3}, "capture_of_a_carrier": {"charge_before": -1, "captures": "hole", "zero_phonon_line_eV": 1.73, "relaxation_energy_eV": 0.28, "mean_phonon_energy_meV": 82, "huang_rhys_factor": 3.5, "classical_barrier_to_nonradiative_capture_eV": 1.85, "emission_peak_if_radiative_eV": 1.44, "emission_width_at_300_K_eV": 0.37}}, "ground_state": {"method": "r²SCAN", "program": "our DFT code", "energy_above_hull_meV_per_atom": 0, "magnetic_order": "none"}, "notes_on_the_results": {"notes": ["Charges from +1 to −3 were calculated, in a supercell of 96 atoms whose images lie 10.1 Å apart. There, at one mean-value k-point, away from Γ, VASP relaxed 46 defect structures with PBEsol, and then, with r²SCAN, the best at each charge that the defect held. A relaxation stops, often at its first step in the second functional, once it is predicted to gain under 4 meV more in the first or 8 meV in the second, and that gain is counted. One that runs out of steps may have up to 50 meV left. The size correction (after Kumagai and Oba) uses a static permittivity of 9.8 to 10.4 by axis. Each of two sites of Si had its own search through the charges. The numbers here are for the site Si2, on which the defect costs least in r²SCAN, to within 0.05 eV, at a charge of 0.", "Aligned by the mean electrostatic potential, HSE06's valence-band top lies 0.49 eV below r²SCAN's, and its conduction-band bottom 0.04 eV above r²SCAN's, whose gap is 2.61 eV with the supercell's settings. Unless it is said below, a deep level stays put while those edges move, so its depth changes by that edge's shift.", "With r²SCAN, VASP also relaxed the states that are stable or nearly so in a larger supercell, of 184 atoms whose images lie 13.0 Å apart, and corrected them likewise. That changed their energies by −0.04 eV at +1, +0.02 eV at 0, 0.00 eV at −1 and −0.04 eV at −2. The results include those changes, while the structures, the relaxation that follows a capture and any other state's energy are the first cell's. Counting from the valence-band top, the first cell alone gave (+1/0) at 1.26 eV; (0/−1) at 1.74 eV; (−1/−2) at 2.26 eV.", "At a charge of −1, with two unpaired electrons and 87% of the atoms' spin on one Co, it has 4 C at 1.95 to 1.98 Å, where Si had 4 C at 1.89 Å. At a charge of −2, with three unpaired electrons and 89% of the atoms' spin on one Co, it has 4 C at 2.00 Å, where Si had 4 C at 1.89 Å. At a charge of 0, with one unpaired electron and 82% of the atoms' spin on one Co, it has 4 C at 1.92 Å, where Si had 4 C at 1.89 Å. At a charge of +1, it has 4 C at 1.87 Å, where Si had 4 C at 1.89 Å.", "At a charge of −1 the defect can capture a hole from the valence-band top, which frees 1.73 eV. The atoms then move, by 0.8 amu^½ Å in mass-weighted distance, and give 0.28 eV to phonons, so the emission peaks at 1.44 eV. Of that relaxation, 0.09 eV is the correction for the cell's size, mostly for the ions' polarisation beyond it. The motion and its forces are only those within the cell. By the forces that set off that motion, the phonons' mean energy is 82 meV, and so the Huang–Rhys factor is 3.5. That makes the band 0.36 eV wide at half its height in the cold, and 0.37 eV at 300 K. The two states' parabolas cross 1.8 eV up, which is the classical barrier to capture without light. Any error in HSE06's gap passes into these energies. Stiff modes rule the phonons' mean energy, so the Huang–Rhys factor is a lower bound. This isn't the light of a transition within Co's own d or f shells, which wasn't calculated. In our tests in GaN, this method's emission peaks were 0.15 to 0.9 eV too low.", "The levels on the other site are only for information, and are from r²SCAN's energies in the first supercell, counted from HSE06's valence-band top. On Si1 it costs 0.02 eV more in mid-gap, and has (+1/0) at 1.26 eV; (0/−1) at 1.82 eV; (−1/−2) at 2.26 eV.", "With the Fermi level at the valence-band top, the formation energy is 11.97 eV at a charge of −3. By these runs that charge is never stable, and in a larger cell the defect may not keep it.", "The remaining notes are on the crystal's structure and ground state.", "Another structure of this formula is level with the crystal within the error of its estimate. The estimate rests on a stored DFT result in VASP's r²SCAN, shifted by a fit to the scale of our DFT code's r²SCAN. Only the shift depends on a structure that a learned potential relaxed."]}, "run_times": {"this_property": ["Our DFT code, r²SCAN single point (8 atoms, 192 k-points): 10 s on 4 vCPUs (Intel Xeon).", "Our DFT code, HSE06 single point with band energies (8 atoms, 192 k-points, bands at 2 k-points): 10 s on 16 vCPUs (Intel Xeon).", "Our DFT code, r²SCAN single point with band energies (8 atoms, 300 k-points, bands at 4 k-points): 7 s on 4 vCPUs (Intel Xeon).", "Our DFT code, r²SCAN DFPT Γ-point phonons, permittivity and Born charges with their ground state (8 atoms, 192 k-points, 192-point k-mesh for the density and further k-points of its own for the field's response): 13 s on 16 vCPUs (Intel Xeon).", "pydefect, finite-size charge corrections, 56 runs: 2 to 4 s each on 4 vCPUs (AMD EPYC), summing to 2.5 min.", "Its runs, timed or not, include those on the perfect crystal, and any on an element, but not those behind its hull of competing phases."]}}